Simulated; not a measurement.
{"material": "HfSeS on MoTeSe", "family": "stacked monolayers of transition-metal dichalcogenides", "design": {"first": "MoTeSe", "second": "HfSeS"}, "what": "The band offsets of one monolayer on another. The barrier for an electron is the second sheet's conduction edge less the first's, and for a hole the first's valence edge less the second's. Where a sheet's two faces are of different elements, the one named last faces the other sheet. A polar sheet's free structure may be given either way up. No sheet's stability was tested. Structures are Cartesian, in Å.", "method": "Each free sheet is relaxed in r²SCAN+rVV10 within its structure type, after a rough relaxation in PBEsol. Its band edges against the vacuum are HSE06's, with r²SCAN's shift by spin–orbit coupling. A slightly strained common cell, relaxed in r²SCAN+rVV10, adds the dipole that joining makes. It stands for a twisted or incommensurate stack, on which the spacing and binding depend. The sheets' mixing of states and screening of each other are left out, as are excitons, and an alloy is one ordered cell. All is in VASP, without spin polarisation.", "check_against_measurements": {"summary": "Five measured barriers for electrons, all between dichalcogenides of Mo, W or Pt, were missed by 0.07 eV on average, and the difference between two that share a sheet by 0.13 eV, against 0.29 for predicting no change. Three are differences of excitons' energies that neglect their binding, so are probably too small (Baranowski 2017, Catanzaro 2023, Zhao 2024), one is converted from a valence offset (Li 2021, with Goryca 2019's gaps), and the only one from tunnelling spectra was missed by 0.26 eV (Zhang 2025). No polar sheet, no sheet of Zr, Hf or Pd, and no gap or binding energy was checked.", "properties": {"barrier for electrons": {"bar": "missed, with only five measured junctions and four independent changes, where it asks for six of each (their error in a change was 0.13 eV, against 0.29 for predicting none)", "least_change_taken_as_resolved": "0.3 eV"}}, "failed": {"barrier for holes": "an error in a change of 1.12 eV, against a bar of 0.35 and 1.07 for predicting no change, mostly through three doubtful measurements among nine"}}, "first": {"name": "MoTeSe", "formula": "MoTeSe", "structure_type": "trigonal prisms, like MoS₂", "edges_against_the_facing_vacuum_eV": {"r2SCAN": {"valence": -5.721, "conduction": -4.343}, "HSE06": {"valence": -5.924, "conduction": -4.208}, "HSE06_with_spin_orbit_shift": {"valence": -5.808, "conduction": -4.215}}, "edges_in_this_cell's_zone": ["K", "K"], "gap_eV": 1.592, "least_direct_gap_eV": 1.592, "vacuum_rise_from_far_to_facing_side_eV": 0.82, "before_relaxing": {"symbols": ["Se", "Mo", "Te"], "cell": [[3.3536, 0.0, 0.0], [-1.6768, 2.904303, 0.0], [0.0, 0.0, 17.613473]], "positions": [[-0.0, 1.936202, 7.0], [0.0, 0.0, 8.674731], [-0.0, 1.936202, 10.613473]]}, "relaxed": {"symbols": ["Se", "Mo", "Te"], "cell": [[3.423682, 0.0, 0.0], [-1.711841, 2.964995, 0.0], [0.0, 0.0, 17.458476]], "positions": [[-0.0, 1.976664, 7.0], [-0.0, 0.0, 8.606471], [-0.0, 1.976664, 10.458476]]}}, "second": {"name": "HfSeS", "formula": "HfSeS", "structure_type": "octahedra, like CdI₂", "edges_against_the_facing_vacuum_eV": {"r2SCAN": {"valence": -6.076, "conduction": -4.917}, "HSE06": {"valence": -6.325, "conduction": -4.769}, "HSE06_with_spin_orbit_shift": {"valence": -6.178, "conduction": -4.767}}, "edges_in_this_cell's_zone": ["Γ", "M"], "gap_eV": 1.411, "least_direct_gap_eV": 2.289, "vacuum_rise_from_far_to_facing_side_eV": -0.069, "before_relaxing": {"symbols": ["S", "Hf", "Se"], "cell": [[3.6465, 0.0, 0.0], [-1.82325, 3.157962, 0.0], [0.0, 0.0, 17.129279]], "positions": [[-0.0, 2.105308, 7.0], [0.0, 0.0, 8.438812], [1.82325, 1.052654, 10.129279]]}, "relaxed": {"symbols": ["S", "Hf", "Se"], "cell": [[3.689182, 0.0, 0.0], [-1.844591, 3.194925, 0.0], [0.0, 0.0, 16.992775]], "positions": [[-0.0, 2.12995, 7.0], [-0.0, 0.0, 8.385896], [1.844591, 1.064975, 9.992775]]}}, "alignment": "type II, with electrons in HfSeS and holes in MoTeSe, 1.06 eV apart", "barriers_from_first_into_second_eV": {"electron": -0.529, "hole": 0.348}, "stack": {"principal_strains": [[-0.0056, -0.0056], [0.0057, 0.0057]], "spacing_A": 3.424, "rigid_binding_meV_per_A2": 15.44, "rise_of_second_sheet_by_the_dipole_eV": 0.022, "before_relaxing": {"symbols": ["Se", "Mo", "Te", "Se", "Mo", "Te", "Se", "Mo", "Te", "Se", "Mo", "Te", "Se", "Mo", "Te", "Se", "Mo", "Te", "Se", "Mo", "Te", "Se", "Mo", "Te", "Se", "Mo", "Te", "Se", "Mo", "Te", "Se", "Mo", "Te", "Se", "Mo", "Te", "Se", "Mo", "Te", "Se", "Mo", "Te", "Se", "Mo", "Te", "Se", "Mo", "Te", "Se", "Mo", "Te", "Se", "Mo", "Te", "Se", "Mo", "Te", "S", "Hf", "Se", "S", "Hf", "Se", "S", "Hf", "Se", "S", "Hf", "Se", "S", "Hf", "Se", "S", "Hf", "Se", "S", "Hf", "Se", "S", "Hf", "Se", "S", "Hf", "Se", "S", "Hf", "Se", "S", "Hf", "Se", "S", "Hf", "Se", "S", "Hf", "Se", "S", "Hf", "Se", "S", "Hf", "Se", "S", "Hf", "Se"], "cell": [[14.840338, 0.0, 0.0], [7.42017, 12.852111, 0.0], [0.0, 0.0, 23.790251]], "positions": [[13.278197, 3.60761, 10.458476], [15.230874, 3.382135, 8.852005], [13.278197, 3.60761, 7.0], [10.153915, 2.254756, 10.458476], [12.106592, 2.029281, 8.852005], [10.153915, 2.254756, 7.0], [7.029633, 0.901903, 10.458476], [8.98231, 0.676427, 8.852005], [7.029633, 0.901903, 7.0], [16.793014, 8.342599, 10.458476], [18.745691, 8.117123, 8.852005], [16.793014, 8.342599, 7.0], [13.668732, 6.989745, 10.458476], [15.621409, 6.764269, 8.852005], [13.668732, 6.989745, 7.0], [10.54445, 5.636891, 10.458476], [12.497127, 5.411415, 8.852005], [10.54445, 5.636891, 7.0], [7.420169, 4.284037, 10.458476], [9.372845, 4.058561, 8.852005], [7.420169, 4.284037, 7.0], [4.295887, 2.931183, 10.458476], [6.248564, 2.705708, 8.852005], [4.295887, 2.931183, 7.0], [1.171605, 1.57833, 10.458476], [3.124282, 1.352854, 8.852005], [1.171605, 1.57833, 7.0], [12.887661, 0.225476, 10.458476], [0.0, 0.0, 8.852005], [12.887661, 0.225476, 7.0], [17.18355, 11.724733, 10.458476], [19.136226, 11.499258, 8.852005], [17.18355, 11.724733, 7.0], [14.059268, 10.371879, 10.458476], [16.011944, 10.146404, 8.852005], [14.059268, 10.371879, 7.0], [10.934986, 9.019026, 10.458476], [12.887663, 8.79355, 8.852005], [10.934986, 9.019026, 7.0], [7.810704, 7.666172, 10.458476], [9.763381, 7.440696, 8.852005], [7.810704, 7.666172, 7.0], [4.686422, 6.313318, 10.458476], [6.639099, 6.087842, 8.852005], [4.686422, 6.313318, 7.0], [16.402479, 4.960464, 10.458476], [3.514817, 4.734988, 8.852005], [16.402479, 4.960464, 7.0], [11.325521, 12.40116, 10.458476], [13.278198, 12.175684, 8.852005], [11.325521, 12.40116, 7.0], [8.20124, 11.048306, 10.458476], [10.153916, 10.822831, 8.852005], [8.20124, 11.048306, 7.0], [19.917296, 9.695453, 10.458476], [7.029634, 9.469977, 8.852005], [19.917296, 9.695453, 7.0], [7.73017, 8.738074, 13.797476], [5.875127, 9.809084, 15.183372], [5.875127, 7.667065, 16.790251], [11.440254, 8.738074, 13.797476], [9.585212, 9.809084, 15.183372], [9.585212, 7.667065, 16.790251], [15.150339, 8.738074, 13.797476], [13.295296, 9.809084, 15.183372], [13.295296, 7.667065, 16.790251], [18.860423, 8.738074, 13.797476], [17.005381, 9.809084, 15.183372], [17.005381, 7.667065, 16.790251], [5.875127, 5.525046, 13.797476], [4.020085, 6.596056, 15.183372], [4.020085, 4.454037, 16.790251], [9.585212, 5.525046, 13.797476], [7.730169, 6.596056, 15.183372], [7.730169, 4.454037, 16.790251], [13.295296, 5.525046, 13.797476], [11.440254, 6.596056, 15.183372], [11.440254, 4.454037, 16.790251], [17.005381, 5.525046, 13.797476], [15.150339, 6.596056, 15.183372], [15.150338, 4.454037, 16.790251], [4.020085, 2.312019, 13.797476], [2.165042, 3.383028, 15.183372], [2.165042, 1.241009, 16.790251], [7.730169, 2.312019, 13.797476], [5.875127, 3.383028, 15.183372], [5.875127, 1.241009, 16.790251], [11.440254, 2.312019, 13.797476], [9.585212, 3.383028, 15.183372], [9.585211, 1.241009, 16.790251], [15.150338, 2.312019, 13.797476], [13.295296, 3.383028, 15.183372], [13.295296, 1.241009, 16.790251], [9.585212, 11.951102, 13.797476], [0.31, 0.17, 15.183372], [7.73017, 10.880093, 16.790251], [13.295297, 11.951102, 13.797476], [4.020085, 0.17, 15.183372], [11.440254, 10.880093, 16.790251], [17.005381, 11.951102, 13.797476], [7.730169, 0.17, 15.183372], [15.150339, 10.880093, 16.790251], [20.715466, 11.951102, 13.797476], [11.440254, 0.17, 15.183372], [18.860423, 10.880093, 16.790251]]}, "relaxed": {"symbols": ["Se", "Mo", "Te", "Se", "Mo", "Te", "Se", "Mo", "Te", "Se", "Mo", "Te", "Se", "Mo", "Te", "Se", "Mo", "Te", "Se", "Mo", "Te", "Se", "Mo", "Te", "Se", "Mo", "Te", "Se", "Mo", "Te", "Se", "Mo", "Te", "Se", "Mo", "Te", "Se", "Mo", "Te", "Se", "Mo", "Te", "Se", "Mo", "Te", "Se", "Mo", "Te", "Se", "Mo", "Te", "Se", "Mo", "Te", "Se", "Mo", "Te", "S", "Hf", "Se", "S", "Hf", "Se", "S", "Hf", "Se", "S", "Hf", "Se", "S", "Hf", "Se", "S", "Hf", "Se", "S", "Hf", "Se", "S", "Hf", "Se", "S", "Hf", "Se", "S", "Hf", "Se", "S", "Hf", "Se", "S", "Hf", "Se", "S", "Hf", "Se", "S", "Hf", "Se", "S", "Hf", "Se", "S", "Hf", "Se"], "cell": [[14.840338, 0.0, 0.0], [7.42017, 12.852111, 0.0], [0.0, 0.0, 23.873938]], "positions": [[13.278361, 3.606452, 10.477751], [15.230084, 3.380367, 8.859945], [13.278278, 3.607654, 7.000113], [10.151264, 2.2543, 10.473904], [12.105842, 2.030174, 8.860374], [10.154223, 2.254606, 7.000325], [7.02816, 0.899146, 10.476237], [8.981453, 0.676351, 8.859595], [7.029579, 0.902136, 7.00029], [16.795032, 8.34098, 10.477295], [18.745991, 8.117831, 8.860521], [16.793006, 8.342687, 7.000399], [13.668095, 6.992247, 10.476487], [15.621109, 6.764577, 8.861177], [13.668909, 6.989658, 7.000353], [10.549261, 5.637226, 10.470717], [12.498716, 5.411405, 8.86028], [10.544322, 5.636675, 7.000063], [7.420818, 4.284794, 10.478784], [9.37267, 4.058774, 8.860994], [7.420195, 4.283935, 7.000063], [4.297457, 2.934503, 10.467043], [6.249752, 2.70588, 8.860862], [4.295598, 2.930888, 7.000032], [1.174806, 1.575885, 10.473047], [3.125255, 1.352612, 8.859897], [1.171356, 1.578248, 7.000343], [12.886522, 0.229764, 10.47367], [-0.000103, -0.000374, 8.861383], [12.887746, 0.225155, 7.000361], [17.185139, 11.723248, 10.463726], [19.137672, 11.499619, 8.859524], [17.183279, 11.724607, 7.0], [14.05959, 10.372123, 10.477057], [16.011624, 10.14497, 8.860352], [14.059128, 10.371713, 7.000283], [10.931732, 9.021154, 10.466291], [12.887713, 8.794083, 8.860385], [10.935079, 9.018788, 7.000091], [7.810365, 7.662201, 10.471697], [9.763304, 7.440026, 8.858951], [7.81061, 7.666503, 7.000171], [4.683729, 6.315591, 10.475316], [6.638323, 6.086901, 8.860698], [4.686585, 6.313232, 7.00018], [16.399052, 4.957005, 10.469181], [3.51413, 4.736023, 8.859177], [16.402512, 4.960678, 7.000238], [11.326573, 12.401522, 10.477023], [13.278085, 12.175229, 8.860565], [11.325507, 12.401029, 7.000172], [8.199054, 11.046833, 10.477448], [10.152857, 10.824277, 8.860393], [8.201406, 11.048511, 7.0006], [19.919502, 9.696981, 10.475379], [7.029899, 9.469482, 8.860631], [19.91724, 9.695512, 7.000119], [7.730255, 8.742742, 13.898404], [5.876183, 9.809136, 15.272254], [5.87489, 7.666623, 16.872812], [11.443368, 8.736651, 13.90339], [9.584337, 9.809531, 15.27302], [9.584782, 7.666733, 16.872505], [15.149974, 8.738034, 13.8941], [13.29473, 9.808879, 15.272272], [13.295893, 7.6663, 16.873496], [18.858557, 8.736865, 13.89551], [17.005611, 9.808764, 15.272826], [17.004948, 7.667478, 16.873618], [5.877848, 5.524009, 13.89571], [4.019176, 6.596923, 15.272372], [4.020248, 4.453832, 16.872657], [9.581482, 5.524757, 13.899405], [7.729773, 6.594692, 15.272588], [7.72967, 4.453425, 16.873938], [13.294775, 5.525289, 13.89522], [11.441344, 6.596421, 15.273146], [11.44016, 4.453954, 16.872903], [17.007822, 5.528052, 13.900852], [15.150507, 6.596195, 15.272268], [15.150223, 4.453866, 16.872917], [4.018509, 2.309603, 13.902579], [2.164929, 3.38247, 15.273515], [2.164276, 1.240489, 16.873138], [7.731103, 2.314109, 13.89457], [5.875755, 3.383252, 15.27259], [5.87575, 1.240529, 16.873109], [11.443004, 2.311622, 13.896484], [9.584666, 3.383648, 15.272269], [9.585074, 1.241647, 16.872998], [15.149038, 2.314373, 13.897779], [13.295123, 3.382633, 15.272094], [13.294999, 1.240306, 16.873189], [9.584853, 11.951648, 13.894703], [0.309822, 0.169555, 15.272225], [7.73042, 10.880145, 16.873811], [13.295685, 11.952351, 13.894142], [4.020567, 0.170473, 15.272251], [11.439981, 10.880419, 16.872879], [17.004352, 11.953213, 13.906163], [7.730035, 0.169171, 15.272582], [15.149404, 10.87916, 16.873013], [20.71728, 11.949073, 13.897013], [11.439817, 0.170652, 15.273254], [18.860768, 10.879469, 16.872693]]}}, "run_times": ["r²SCAN+rVV10 relaxation of a free sheet in VASP, on 9×9 k-points, 2 runs (3 atoms): 276 to 1,118 s each on 16 vCPUs (AMD EPYC, Intel Xeon).", "r²SCAN and HSE06 bands of a free sheet in VASP, on 18×18 k-points (3 atoms): 312 s on 16 vCPUs (Intel Xeon).", "r²SCAN bands of a free sheet with spin–orbit coupling in VASP, on 36×36 k-points (3 atoms): 416 s on 16 vCPUs (Intel Xeon).", "r²SCAN and HSE06 bands of a free sheet in VASP, on 12×12 k-points (3 atoms): 145 s on 16 vCPUs (Intel Xeon).", "r²SCAN bands of a free sheet with spin–orbit coupling in VASP, on 24×24 k-points (3 atoms): 318 s on 16 vCPUs (Intel Xeon).", "r²SCAN+rVV10 search for the stack's spacing in VASP, on 2×2 k-points (105 atoms): 3,800 s on 60 vCPUs (Intel Xeon).", "r²SCAN+rVV10 relaxation of the stack in VASP, on 2×2 k-points (105 atoms): 2,006 s on 60 vCPUs (Intel Xeon).", "r²SCAN+rVV10 energy and dipole of the stack in VASP, on 2×2 k-points (105 atoms): 1,725 s on 60 vCPUs (Intel Xeon).", "r²SCAN+rVV10 energy and dipole of the stack's lower sheet in VASP, on 2×2 k-points (57 atoms): 992 s on 60 vCPUs (Intel Xeon).", "r²SCAN+rVV10 energy and dipole of the stack's upper sheet in VASP, on 2×2 k-points (48 atoms): 648 s on 60 vCPUs (Intel Xeon)."]}